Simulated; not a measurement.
{"formula": "Zn2SnSiN4", "space_group": "Pmn2_1", "property": "point defect", "of": {"defect": "Al on Sn's site"}, "method": {"name": "r²SCAN supercell at one k-point, searched from several starting structures in PBEsol, relaxed in VASP, given its energies by single points in our DFT code, corrected for its size, and set against HSE06's band edges", "program": "VASP 6.6.1 for the supercells' structures, with our DFT code for their energies, our DFT code for the band edges and the permittivity, and pydefect 0.10.1 for the correction", "known_error": "Twenty-four acceptors' levels were 0.26 eV from measured ones on average, and mostly too deep; formation energies were 0.5 eV off for Schottky and Frenkel pairs, nearly all in halides, and a like calculation of neutral oxygen vacancies was 0.8 eV off. All those tests but the oxygen vacancies' had VASP's energies for the supercells, and not our DFT code's. The cells weren't relaxed again in our DFT code, which would usually change the energies only slightly."}, "notes": ["Charges from +1 to −1 were calculated, in a supercell of 64 atoms whose images lie 10.0 Å apart. There, at one mean-value k-point, away from Γ, VASP relaxed eight defect structures with PBEsol, and then, with r²SCAN, the best at each charge that the defect held. A relaxation stops, often at its first step in the second functional, once it is predicted to gain under 4 meV more in the first or 8 meV in the second, and that gain is counted. One that runs out of steps may have up to 50 meV left. The size correction (after Kumagai and Oba) uses a static permittivity of 9.6 to 11.1 by axis.", "The remaining notes are on the crystal's structure and ground state.", "The gap in r²SCAN is typically 20 to 30% too narrow, by our tests."], "caution": "Some of these results are doubtful; see the notes after them.", "structure": {"cell": {"a": 6.348, "b": 5.623, "c": 5.256}, "sites": [["Zn", "4b", 0.2486, 0.1654, 0], ["Sn", "2a", 0, 0.347, 0.5001], ["Si", "2a", 0, 0.6733, 0.0013], ["N", "2a", 0, 0.3771, 0.8934], ["N", "2a", 0, 0.6765, 0.3331], ["N", "4b", 0.2246, 0.8224, 0.8881]], "relaxed_in": "r²SCAN", "starting_structure": "a calculated one from the Alexandria database"}, "values": {"host_band_gap_eV": 2.55, "stable_charges": [0, -1], "further_charges_may_be_stable": true, "transition_levels": [{"charges": "0/-1", "above_valence_band_eV": null, "below_conduction_band_eV": null}], "formation_energy_with_fermi_level_at_valence_band_top_eV": {"0": null, "-1": 2.21}, "formation_energy_with_fermi_level_in_mid_gap_eV": 0.94, "growth_for_these_energies": {"chemical_potentials_from_elements_at_0_K_eV": {"Al": -3.08, "Sn": 0.0}, "in_equilibrium_with": ["the phases into which the crystal would decompose, in its place", "elemental Sn", "elemental Zn", "solid ZnSnN₂ from the Materials Project", "solid AlN from the Materials Project"]}}, "ground_state": {"method": "r²SCAN", "program": "our DFT code", "energy_above_hull_meV_per_atom": 21, "magnetic_order": "none"}, "notes_on_the_results": {"notes": ["Aligned by the mean electrostatic potential, HSE06's valence-band top lies 0.69 eV below r²SCAN's, and its conduction-band bottom 0.24 eV above r²SCAN's, whose gap is 1.63 eV with the supercell's settings. These values leave out spin–orbit coupling, which hardly changes the ground state's gap. Unless it is said below, a deep level stays put while those edges move, so its depth changes by that edge's shift.", "The formation energies and levels are from single points in our DFT code with r²SCAN, at the same k-point, on the structures that VASP relaxed: the perfect cell's and the defect's at a charge of −1. The elements' energies are our DFT code's too, as the chemical potentials are. The structures, the spins, the orbitals that decide which states count, the trapped hole's binding and the band masses are VASP's. So are r²SCAN's own gap and band edges above.", "The level (0/−1) isn't settled: at a charge of 0, the search for a trapped hole found only one that has at most a quarter of its orbital on any one atom, and whose depth this method can't give. Such a carrier can still be a small polaron that one atom shares with its neighbours. By r²SCAN or r²SCAN+rVV10, with the self-interaction taken out, most that we examined had over two thirds of their orbital on seven atoms. It isn't known whether the defect can turn positive.", "At a charge of −1, it has 4 N at 1.90 to 1.93 Å, where Sn had 4 N at 2.05 to 2.08 Å.", "By these energies the crystal can't form from N₂ at 1000 K and 1 bar (−1.03 eV for N), so, of the growths that its competing phases allow, the one that needs the least of that gas is taken, whether or not it is the best. These energies put the crystal 21 meV per atom above its competing phases of other formulas, which is within the functional's error, so it is taken as level with them, which narrows the chemical potentials' range or fixes them.", "These further numbers aren't settled. At a charge of 0 the search for a trapped hole found one that is bound by 0.49 eV, but only 24% of it lies on its leading atom. The distortion that traps the hole costs 0.36 eV, so that its light would peak at 1.71 eV.", "These numbers aren't settled, and are only for information. With the Fermi level at the valence-band top, the formation energy came out at 2.09 eV or less at a charge of 0. A bound isn't a run's energy, but that of the next charge with a weakly bound carrier added.", "With the Fermi level less than 0.34 eV below the conduction-band bottom its energy is below zero, so it would form until it had pushed the Fermi level back.", "Only the nearest neighbours are listed, so longer bonds may be left out. HSE06 often makes so wide a gap too narrow, by a few tenths of an eV or, in the widest, by over 2 eV, so levels may lie further from one edge or both than is given, and one just inside the true gap may be missed. The edges' error also passes into the formation energies of charged states, and of those with a shallow or localised carrier."]}, "run_times": {"this_property": ["Our DFT code, r²SCAN single point (16 atoms, 48 k-points): 18 s on 4 vCPUs (Intel Xeon Platinum 8124M).", "Our DFT code, HSE06 single point (16 atoms, 54 k-points): 41 s on 16 vCPUs (AMD EPYC).", "Our DFT code, r²SCAN single point with band energies (16 atoms, 108 k-points, bands at 4 k-points): 18 s on 4 vCPUs (AMD EPYC).", "Our DFT code, r²SCAN DFPT Γ-point phonons, permittivity and Born charges with their ground state (16 atoms, 96 k-points, further k-points of its own for the field's response): 69 s on 16 vCPUs (AMD EPYC).", "pydefect, finite-size charge corrections, 10 runs: 2 to 3 s each on 4 vCPUs (AMD EPYC), summing to 22 s.", "Our DFT code, r²SCAN single point, 2 runs (64 atoms, 1 k-point): 23 s (charged cell) and 24 s on 4 vCPUs (Intel Xeon).", "Its runs, timed or not, include those on the perfect crystal, and any on an element, but not those behind its hull of competing phases."]}}